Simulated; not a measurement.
{"formula": "Ba2BiSbO6", "space_group": "R-3", "property": "point defect", "of": {"defect": "interstitial H"}, "method": {"name": "HSE06 supercell at one k-point, with the atoms held where r²SCAN left them after a search in PBEsol, and corrected for its size", "program": "VASP 6.6.1, with our DFT code for the band gap and the permittivities, and pydefect 0.10.1 for the correction", "known_error": "Hydrogen's levels were 0.09 eV from measured ones on average in eight semiconductors."}, "notes": ["Charges from +1 to −1 were calculated, in a supercell of 60 atoms whose images lie 10.4 Å apart. There, at one mean-value k-point, away from Γ, VASP relaxed ten defect structures with PBEsol, and then, with r²SCAN, the best at each charge that the defect held. A relaxation stops, often at its first step in the second functional, once it is predicted to gain under 4 meV more in the first or 8 meV in the second, and that gain is counted. One that runs out of steps may have up to 50 meV left. The size correction (after Kumagai and Oba) uses a static permittivity of 29 to 35 by axis.", "Only its likeliest places were calculated, so a lower one may have been missed. Only the nearest neighbours are listed, so longer bonds may be left out.", "In such a compound of Bi, HSE06's gap may be too wide as well as too narrow, and the levels' depths err with it.", "The remaining notes are on the crystal's structure and ground state.", "With spin–orbit coupling a gap in r²SCAN is usually too narrow, so it needn't be nearer the real one than the gap without."], "values": {"host_band_gap_eV": 2.87, "stable_charges": [1, -1], "transition_levels": [{"charges": "+1/-1", "above_valence_band_eV": 2.44, "below_conduction_band_eV": 0.43}]}, "structure": {"cell": {"a": 6.08, "c": 14.73}, "sites": [["Ba", "6c", 0, 0, 0.251], ["Bi", "3a", 0, 0, 0], ["Sb", "3b", 0, 0, 0.5], ["O", "18f", 0.027, 0.4679, 0.2448]], "relaxed_in": "r²SCAN", "starting_structure": "a measured one from the Crystallography Open Database"}, "ground_state": {"method": "r²SCAN", "program": "our DFT code", "energy_above_hull_meV_per_atom": 0, "magnetic_order": "none"}, "notes_on_the_results": {"notes": ["VASP then ran HSE06 on three of the defect's structures and on the perfect cell, with the atoms held. Those are the states that were stable in r²SCAN or might become so, and the hybrid hasn't tested any other charge. The valence-band top is the perfect cell's highest level, moved by r²SCAN's step from its k-point to the true top, and the gap of 2.9 eV is HSE06's by our DFT code. These values leave out spin–orbit coupling, which narrows the ground state's gap by 0.27 eV.", "As the Fermi level rises through the gap, the defect's charge goes from +1 to −1. (+1/−1) lies 2.44 eV above the valence-band top and 0.43 eV below the conduction-band bottom. It takes more than one electron at once (negative U), and there the charge 0 lies 0.42 eV higher by a hydrogen-like estimate.", "Counting from the valence-band top, the study from r²SCAN's energies, in the same gap, has (+1/−1) at 2.38 eV.", "At a charge of +1, it has 1 O at 0.98 Å. At a charge of −1, it has 1 Bi at 1.92 Å, 1 O at 2.34 Å and 2 Ba at 2.46 Å.", "The remaining notes are on the crystal's structure and ground state.", "Without spin–orbit coupling, a wide gap in r²SCAN of an oxide of Bi is typically within about 10% of the measured edge of absorption."]}, "run_times": {"this_property": ["Our DFT code, r²SCAN single point (10 atoms, 4×4×4 k-mesh): 6 s on 4 vCPUs (AMD EPYC).", "Our DFT code, HSE06 single point with band energies (10 atoms, 4×4×4 k-mesh, bands at 2 k-points): 34 s on 16 vCPUs (AMD EPYC).", "Our DFT code, r²SCAN single point with band energies (10 atoms, 5×5×5 k-mesh, bands at 4 k-points): 9 s on 4 vCPUs (AMD EPYC).", "Our DFT code, r²SCAN DFPT Γ-point phonons, permittivity and Born charges with their ground state (10 atoms, 4×4×4 k-mesh, further k-points of its own for the field's response): 26 s on 16 vCPUs (AMD EPYC).", "pydefect, finite-size charge corrections, 14 runs: 2 to 3 s each on 4 vCPUs (AMD EPYC), summing to 30 s.", "Its runs, timed or not, include those on the perfect crystal, and the semilocal search for the defect's structures."]}}